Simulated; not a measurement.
{"formula": "La5PdAg2", "space_group": "Pbam", "property": "Bader charges", "method": {"name": "r²SCAN, with Bader's analysis of the density", "program": "our DFT code", "known_error": "In our tests on over 100 crystals, our DFT code's and VASP's mean charges of an element differed by 0.01 e in the median, and by about 0.3 e at most, in perchlorates, where our DFT code's match a calculation with all the electrons."}, "notes": ["Sites are numbered by element in the order of the structure's list, and are given only where an element's atoms differ by 0.05 e or more.", "A Bader charge is not an oxidation state: in a salt it's usually smaller, and in an alloy it also counts how the atoms share the space.", "Our own script averages the atoms' charges, and gives any maximum of the density on a bond between two like atoms of a non-metal or metalloid to those atoms.", "Electrons between the atoms, as in an electride, count as an atom's unless the density has a maximum there."], "values": {"mean_charges_e": {"La": 1.03, "Pd": -1.99, "Ag": -1.58}, "charges_of_unlike_sites_e": {"La1": 1.01, "La2": 0.94, "La3": 1.12}, "mean_basin_volumes_Å3": {"La": 27.4, "Pd": 33.2, "Ag": 34.0}}, "structure": {"cell": {"a": 7.173, "b": 12.477, "c": 5.321}, "sites": [["La", "2a", 0, 0, 0], ["La", "4g", 0.1627, 0.2962, 0], ["La", "4h", 0.1647, 0.6001, 0.5], ["Pd", "2c", 0, 0.5, 0], ["Ag", "4h", 0.0967, 0.8565, 0.5]], "relaxed_in": "r²SCAN", "starting_structure": "a calculated one from the Alexandria database"}, "ground_state": {"method": "r²SCAN", "program": "our DFT code", "energy_above_hull_meV_per_atom": 49, "magnetic_order": "none"}, "run_times": {"this_property": ["Our DFT code, r²SCAN single point with Bader charges (16 atoms, 180 k-points): 45 s on 16 vCPUs (Intel Xeon)."]}}